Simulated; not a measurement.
{"formula": "Cs4LiPu3O12", "space_group": "I4/m", "property": "electric field gradients and quadrupole couplings", "method": {"name": "r²SCAN+U (U = 1 eV on Pu)", "program": "dft", "known_error": "In our tests on 74 crystals, none a known magnet or with a U, 83 quadrupole couplings lay typically 10% from the measured ones, but small ones can be far off, and in four salts with nearly degenerate d orbitals Fe's Mössbauer splittings were mostly 1.6 to 3 times too large."}, "notes": ["The gradients are for atoms at rest. Vzz is the tensor's principal value of largest size. A coupling is the size of eQVzz/h, for the isotope's tabulated quadrupole moment Q (Stone, IAEA, INDC(NDS)-0833, 2021). A site's number counts its element's sites in the structure's order.", "Spin–orbit coupling is left out, which can move the gradients at and beside Pu. In our tests it moved some heavy elements' by next to nothing, and Bi's in Bi₂Se₃ by over half.", "The gradients are those of the magnetic state, whose order, uneven filling of the orbitals or slight distortion can give a site a gradient or an asymmetry that the structure's symmetry forbids. Where it makes a site's atoms differ, the largest is given. An NQR line leaves out the hyperfine field of that order, which would split it.", "The remaining notes are on the crystal's structure and ground state.", "With spin–orbit coupling a gap in r²SCAN+U is usually too narrow, so it needn't be nearer the real one than the gap without.", "r²SCAN+U can choose the wrong magnetic order, or give one to a crystal that really has none.", "With a U, an order of the f orbitals can distort a crystal far more than it really does."], "caution": "Some of these results are doubtful; see the notes after them.", "values": {"sites": {"Cs": {"Vzz_1e21_V_per_m2": 8.16, "asymmetry": 0.35, "isotope": "133Cs", "quadrupole_coupling_size_MHz": 0.677, "highest_NQR_line_MHz": 0.143}, "Li": {"Vzz_1e21_V_per_m2": -0.049, "asymmetry": 0.0, "Vzz_axis": "along c (towards a neighbouring O)", "isotope": "7Li", "quadrupole_coupling_size_MHz": 0.047, "highest_NQR_line_MHz": 0.023}, "Pu1": {"Vzz_1e21_V_per_m2": null}, "Pu2": {"Vzz_1e21_V_per_m2": null}, "O1": {"Vzz_1e21_V_per_m2": 4.57, "asymmetry": 0.0, "isotope": "17O", "quadrupole_coupling_size_MHz": 2.83, "highest_NQR_line_MHz": 0.848}, "O2": {"Vzz_1e21_V_per_m2": 6.47, "asymmetry": 0.0, "isotope": "17O", "quadrupole_coupling_size_MHz": 4.0, "highest_NQR_line_MHz": 1.2}, "O3": {"Vzz_1e21_V_per_m2": 5.38, "asymmetry": 0.16, "isotope": "17O", "quadrupole_coupling_size_MHz": 3.33, "highest_NQR_line_MHz": 0.994}, "O4": {"Vzz_1e21_V_per_m2": 5.82, "asymmetry": 0.0, "isotope": "17O", "quadrupole_coupling_size_MHz": 3.61, "highest_NQR_line_MHz": 1.08}}}, "structure": {"cell": {"a": 8.834, "c": 8.754}, "sites": [["Cs", "8f", 0.25, 0.25, 0.25], ["Li", "2a", 0, 0, 0], ["Pu", "2b", 0, 0, 0.5], ["Pu", "4c", 0, 0.5, 0], ["O", "4d", 0, 0.5, 0.25], ["O", "4e", 0, 0, 0.2856], ["O", "8h", 0.0019, 0.292, 0], ["O", "8h", 0.261, 0.4996, 0]], "relaxed_in": "r²SCAN+U (U = 1 eV on Pu)", "starting_structure": "a calculated one from the Alexandria database"}, "ground_state": {"method": "r²SCAN+U", "program": "dft", "energy_above_hull_meV_per_atom": 53, "magnetic_order": "ferromagnetic"}, "notes_on_the_results": {"notes": ["In 10²¹ V/m², Vzz comes out as +80.2 (asymmetry 0.00) at Pu1 and +86.4 (asymmetry 0.37) at Pu2. That isn't given as a value, since the f shell may be partly filled, and this calculation can't be relied on for which of its orbitals are filled.", "The remaining notes are on the crystal's structure and ground state.", "The crystal's structure is within 0.1 Å of space group I4/mmm.", "The crystal's relaxation began in space group Im-3m with 20 atoms in the primitive cell, and didn't keep that symmetry.", "The ground state's moments on plutonium are the spins alone, without the orbital moments that spin–orbit coupling brings. The real moments on plutonium, and their order, may be quite different, or they may vanish.", "The electrons with a U may settle in several states, and this is the lowest that a search found in this cell."]}, "run_times": {"this_property": ["r²SCAN+U single point with electric field gradients (20 atoms, 216 k-points, spin-polarised): 24 s on 16 vCPUs (AMD EPYC)."]}}